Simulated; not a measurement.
{"formula": "CuAlBr4", "space_group": "P-42c", "property": "infrared spectrum", "method": {"name": "r²SCAN+rVV10, from the harmonic vibrations at Γ and the Born charges, with the response to a field in r²SCAN", "program": "dft", "known_error": "In our tests of r²SCAN on 200 measured infrared and Raman lines of 41 crystals, half of the frequencies were within 1.6% and nine in ten within 7%, soft ones worst, but no intensity was compared with a measurement."}, "notes": ["By symmetry, the optical modes are 3A1 + 4B1, seen in Raman spectra alone; 4B2 + 9E, seen in both Raman and infrared spectra; and 4A2, seen in neither.", "Only a few kinds of bond are examined in naming a mode's motion, so it may also stretch others.", "The lines are at their harmonic, transverse frequencies. Stability away from Γ wasn't calculated. Intensities are areas, averaged over directions and for a mole of the formula as it's written. A relative one has the largest as 100, and is null where symmetry forbids the line. Brackets give the direction of the field that is absorbed. Only the main shares of the kinetic energy are given.", "The remaining notes are on the crystal's structure and ground state.", "r²SCAN+rVV10 puts Cu's and Ag's filled d levels too high, so such a compound's gap is typically 1 to 2 eV too narrow, and can close."], "caution": "Some of these results are doubtful; see the notes after them.", "structure": {"cell": {"a": 5.617, "c": 10.573}, "sites": [["Cu", "2e", 0, 0, 0], ["Al", "2b", 0.5, 0, 0.25], ["Br", "8n", 0.2479, 0.265, 0.6267]], "relaxed_in": "r²SCAN+rVV10", "starting_structure": "a measured one from the Crystallography Open Database"}, "values": {"infrared_active_lines": 13, "strongest_line_cm-1": 378, "its_intensity_km_per_mol": 385, "total_intensity_km_per_mol": 896, "highest_polar_longitudinal_frequency_cm-1": 414, "lines": [{"frequency_cm-1": 45, "symmetry": "E (⊥ c)", "relative_intensity": 0, "raman_active": true, "kinetic_energy": "Br 67%, Cu 29%"}, {"frequency_cm-1": 50, "symmetry": "E (⊥ c)", "relative_intensity": 0, "raman_active": true, "kinetic_energy": "Br 87%"}, {"frequency_cm-1": 51, "symmetry": "E (⊥ c)", "relative_intensity": 0, "raman_active": true, "kinetic_energy": "Br 86%"}, {"frequency_cm-1": 52, "symmetry": "B2 (∥ c)", "relative_intensity": 2, "raman_active": true, "kinetic_energy": "Br 60%, Cu 40%"}, {"frequency_cm-1": 64, "symmetry": "A2", "relative_intensity": null, "raman_active": false, "kinetic_energy": "Br 97%"}, {"frequency_cm-1": 69, "symmetry": "B1", "relative_intensity": null, "raman_active": true, "kinetic_energy": "Cu 63%, Br 37%"}, {"frequency_cm-1": 75, "symmetry": "E (⊥ c)", "relative_intensity": 0, "raman_active": true, "kinetic_energy": "Br 49%, Cu 40%"}, {"frequency_cm-1": 84, "symmetry": "B1", "relative_intensity": null, "raman_active": true, "kinetic_energy": "Br 96%"}, {"frequency_cm-1": 88, "symmetry": "A1", "relative_intensity": null, "raman_active": true, "kinetic_energy": "Br 100%"}, {"frequency_cm-1": 104, "symmetry": "A2", "relative_intensity": null, "raman_active": false, "kinetic_energy": "Br 87%"}, {"frequency_cm-1": 107, "symmetry": "E (⊥ c)", "relative_intensity": 2, "raman_active": true, "kinetic_energy": "Br 85%"}, {"frequency_cm-1": 113, "symmetry": "B2 (∥ c)", "relative_intensity": 1, "raman_active": true, "kinetic_energy": "Br 87%"}, {"frequency_cm-1": 138, "symmetry": "A2", "relative_intensity": null, "raman_active": false, "kinetic_energy": "Br 99%"}, {"frequency_cm-1": 148, "symmetry": "B2 (∥ c)", "relative_intensity": 7, "raman_active": true, "kinetic_energy": "Br 57%, Cu 43%", "motion": "stretches Cu–Br"}, {"frequency_cm-1": 150, "symmetry": "A1", "relative_intensity": null, "raman_active": true, "kinetic_energy": "Br 100%"}, {"frequency_cm-1": 154, "symmetry": "E (⊥ c)", "relative_intensity": 7, "raman_active": true, "kinetic_energy": "Cu 50%, Br 50%", "motion": "stretches Cu–Br"}, {"frequency_cm-1": 164, "symmetry": "B1", "relative_intensity": null, "raman_active": true, "kinetic_energy": "Br 68%, Cu 32%", "motion": "stretches Cu–Br"}, {"frequency_cm-1": 169, "symmetry": "E (⊥ c)", "relative_intensity": 5, "raman_active": true, "kinetic_energy": "Br 63%, Cu 36%", "motion": "stretches Cu–Br"}, {"frequency_cm-1": 205, "symmetry": "B1", "relative_intensity": null, "raman_active": true, "kinetic_energy": "Br 99%"}, {"frequency_cm-1": 209, "symmetry": "A1", "relative_intensity": null, "raman_active": true, "kinetic_energy": "Br 100%"}, {"frequency_cm-1": 375, "symmetry": "B2 (∥ c)", "relative_intensity": 82, "raman_active": true, "kinetic_energy": "Al 82%, Br 18%", "motion": "stretches Al–Br"}, {"frequency_cm-1": 378, "symmetry": "E (⊥ c)", "relative_intensity": 100, "raman_active": true, "kinetic_energy": "Al 81%, Br 19%", "motion": "stretches Al–Br"}, {"frequency_cm-1": 400, "symmetry": "E (⊥ c)", "relative_intensity": 26, "raman_active": true, "kinetic_energy": "Al 83%, Br 17%", "motion": "stretches Al–Br"}, {"frequency_cm-1": 408, "symmetry": "A2", "relative_intensity": null, "raman_active": false, "kinetic_energy": "Al 83%, Br 17%", "motion": "stretches Al–Br"}]}, "ground_state": {"method": "r²SCAN+rVV10", "program": "dft", "energy_above_hull_meV_per_atom": 0, "magnetic_order": "none"}, "notes_on_the_results": {"notes": ["The second strongest line, at 375 cm⁻¹, is 82% as strong as the strongest, so a small error could make them change places.", "The Born charges, as means over directions and each element's atoms, are 0.96 for Cu, 2.53 for Al and −0.87 for Br. A line's dipole needn't follow from the mean Born charges, since their principal values run from −1.55 to −0.46 for Br."]}, "run_times": {"this_property": ["r²SCAN+rVV10 finite-difference Γ-point phonons with their ground state (12 atoms, 75 k-points): 59 s on 16 vCPUs (AMD EPYC).", "r²SCAN DFPT permittivity and Born charges with their ground state (12 atoms, 75 k-points, further k-points of its own for the field's response): 14 s on 16 vCPUs (AMD EPYC).", "Together these used 19 vCPU-minutes."]}}